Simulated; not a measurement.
{"formula": "Y2AuZn3", "space_group": "Fmmm", "property": "plasma frequency and Fermi velocity", "method": {"name": "r²SCAN", "program": "The DFT code and BoltzTraP2 26.3.1", "known_error": "In our tests on 28 metals, its plasma frequencies missed the measured ones by 13% in the median and were mostly too high, most of all in the magnets Fe and FeSn, at 1.7 and 2.6 times the measured."}, "notes": ["BoltzTraP2 interpolated the bands from 2574 irreducible k-points. The sums over the Fermi surface are at 300 K, without spin–orbit coupling. The plasma frequency is Drude's, unscreened. All electrons are taken to have one mean free path λ, which isn't calculated. Correlations that make electrons heavier are left out."], "structure": {"cell": {"a": 7.027, "b": 8.916, "c": 15.504}, "sites": [["Y", "8f", 0.25, 0.25, 0.25], ["Y", "8g", 0.2451, 0, 0], ["Au", "8i", 0, 0, 0.1671], ["Zn", "8i", 0, 0, 0.3368], ["Zn", "16m", 0, 0.2454, 0.4184]], "relaxed_in": "r²SCAN", "starting_structure": "a calculated one from the Alexandria database"}, "values": {"plasma_frequency_eV": 4.56, "rms_fermi_velocity_1e5_m_per_s": 5.15, "resistivity_times_mean_free_path_1e-16_ohm_m2": 13.4, "lowest_plasma_frequency_eV": 4.22, "highest_plasma_frequency_eV": 5.07, "resistivity_times_mean_free_path_along_best_axis_1e-16_ohm_m2": 9.94, "resistivity_times_mean_free_path_along_worst_axis_1e-16_ohm_m2": 18.0}, "ground_state": {"method": "r²SCAN", "program": "dft", "energy_above_hull_meV_per_atom": 13, "magnetic_order": "none"}, "notes_on_the_results": {"notes": ["The plasma frequency is 5.07 eV along a, 4.36 along b and 4.22 along c, with a root mean square of 4.56. On their own k-mesh, these sums have 0.61 states per eV and atom at the Fermi level.", "The resistivity times λ is 9.94 × 10⁻¹⁶ Ω m² along a, 14.7 along b and 18.0 along c, with a harmonic mean of 13.4."]}, "run_times": {"this_property": ["r²SCAN single point with band energies, 10 runs (12 atoms, 189 k-points): from 9 s (bands at 60 k-points) to 54 s (bands at 1,287 k-points) on 16 vCPUs, summing to 4.7 min.", "BoltzTraP2, band interpolation and Boltzmann transport, 5 runs (12 atoms): from 3 s (8 bands, 60 irreducible k-points) to 40 s (8 bands, 2,574 irreducible k-points) on 4 vCPUs (AMD EPYC), summing to 66 s.", "Together these used 80 vCPU-minutes."]}}